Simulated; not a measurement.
{"title": "CH₃Cl breaking its C–Cl bond, on bare Mo(110)", "sort": "an etchant's dissociation", "process": "chemical etching, by neutral molecules or atoms in a vacuum, with no ions, light or solvent", "equation": "the surface + CH₃Cl(g) → CH₃ (on 3 Mo) + Cl (on 3 Mo)", "notation": "A star marks an atom that is bound to the rest of the solid, a dot a dangling bond, and (g) one molecule or atom in the gas.", "surface": "bare Mo(110).", "molecules": ["CH₃Cl, chloromethane"], "series": [{"series": "A molecule breaks one of its bonds on a bare surface (the surface: bare Mo(110))", "what_changes": "the etchant", "here": "CH₃Cl"}, {"series": "A molecule breaks one of its bonds on a bare surface (the etchant: CH₃Cl)", "what_changes": "the surface and its site", "here": "bare Mo(110)"}], "method": {"slab": "The slab was cut from the bulk crystal, with 4 atomic layers. The lowest 2 are held at the bulk's places. For this record DFT relaxed all but the 32 held atoms of the slab's 64 (Mo₆₄), in a periodic cell of 10.89 by 10.89 Å at 109° (1.12 nm²) that is 22.5 Å high.", "dft": "Plane-wave PAW DFT, with a cutoff of 510 eV (around which the plane waves fade out), a 3×3 mesh of k-points centred on Γ, Gaussian smearing of 0.2 eV and a dipole correction. Each gas is one molecule in a box, at the same cutoff. Structures were converged on r²SCAN+rVV10's own forces, to 0.03 eV/Å unless a doubt says otherwise, by our optimiser, in which a learned potential only chooses the next point. Each energy is then a single point with a search for lower electronic states, magnetic ones included. The values in rev-vdW-DF2 and RPBE are such single points on r²SCAN+rVV10's structures, and not those methods' own minima or saddles. RPBE has no dispersion term, so can put a state that dispersion binds, as it does a large adsorbed molecule, far too high.", "search": "Paths were searched with the potential PET-MAD (PET-MAD-S 1.6, learned from r²SCAN without spin), with D3(BJ) added. From 3 choices of reacting atoms it relaxed 111 poses with the bonds half made, tried to climb from 20 of them to saddles, and drove the bonds from 10 other starts, and found 13 paths, repeats included. The choices were of these sorts: with only Cl drawn to Mo; with Cl drawn to Mo and C to Mo. 5 of the lowest paths were then tried in DFT. The record gives one that runs downhill from the gas if there is one, and otherwise the lowest, preferring those without side reactions. Each saddle has a negative curvature in DFT, and was followed down on both sides. A lower path, or another reaction altogether, may exist. Any barrier between the gas and the path's start wasn't searched for in DFT. Beside those counts, a second search from 40 new starts, with another learned potential, offered DFT no further path. The lowest product was sought from poses of the whole gas, and then by 398 relaxations in another learned potential, with the fragments set down at random sites or as in like cases' products. DFT relaxed 4 of the forms that those searches gave. The times that are listed leave out those searches' runs on the potentials.", "zero_point_terms": "They are harmonic, from the vibrations of 6 atoms at and around the reacting bonds, with all the others held.", "warnings": "The optimiser's points go through the program's interface for dynamics, which can warn of a trajectory's energy whenever the search jumps to an unrelated structure. A real change of electronic state at a given structure shows against its single point, and is then listed as a doubt."}, "known_errors": ["This sort of step hasn't been checked against measurements. Where 17 saddles from the same search were set against experiments, mostly for small molecules on silicon and metals, r²SCAN+rVV10's energy from the gas was off by 0.38 eV on average (70% of their mean size), and too low in 16. In a related check of 14 measured bonds of H, O, Cl and I atoms to metals, r²SCAN+rVV10 overbound by a mean 12% (28% in the four with a halogen), where RPBE erred by 5%.", "In a random 44 steps with a whole barrier, a harder search from another seed moved that by a mean 0.04 eV (3%), and lowered no highest saddle by over 0.05 eV, but in two it found only a barrier 0.3 or 0.5 eV (5 or 48%) higher. Of eight with a partial or stray path, it lowered one by 1.05 eV (75% of those barriers' mean). Of 11 with no barrier, it gave a saddle in one. ", "Energies are electronic ones, extrapolated to no smearing, with no zero-point, thermal or entropy terms and no spin–orbit coupling. They hold for this slab and coverage, and the slab's size wasn't varied for this case."], "doubts": ["Some of these results are doubtful; see the notes after them."], "reacting_bonds": {"mechanism_searched": "One C–Cl bond parts. The halves were drawn towards open atoms of the surface, but are free to end anywhere, or to part further.", "site_and_mechanism": "with only Cl drawn to Mo", "bonds_to_break": ["Cl69–C65"], "pairs_that_the_search_drew_together": ["Mo49–Cl69"]}, "outcome": "One saddle was found on the path.", "values": [{"quantity": "barrier", "definition": "The energy of the saddle less that of the path's start.", "eV": {"r²SCAN+rVV10": 0.23, "rev-vdW-DF2": 0.19, "RPBE": 0.16}, "agreement": "The slab's 2 methods with dispersion span 0.04 eV, or 17% of r²SCAN+rVV10's value.", "zero_point_term_to_add_eV": {"r²SCAN+rVV10": -0.08}}, {"quantity": "saddle's energy from the gas", "definition": "The energy of the saddle less that of the reactants apart. It's negative where the saddle lies below the gas's level.", "eV": {"r²SCAN+rVV10": -0.59, "rev-vdW-DF2": -0.52, "RPBE": 0.15}, "agreement": "The slab's 2 methods with dispersion agree on the sign, and span 0.07 eV, or 12% of r²SCAN+rVV10's value. RPBE, without dispersion, has the opposite sign to r²SCAN+rVV10.", "zero_point_term_to_add_eV": {"r²SCAN+rVV10": -0.07}}, {"quantity": "reverse barrier", "definition": "The energy of the saddle less that of the path's end.", "eV": {"r²SCAN+rVV10": 3.02, "rev-vdW-DF2": 2.74, "RPBE": 2.43}, "agreement": "The slab's 2 methods with dispersion span 0.28 eV, or 9% of r²SCAN+rVV10's value.", "zero_point_term_to_add_eV": {"r²SCAN+rVV10": 0.01}}, {"quantity": "adsorption energy", "definition": "The energy of the path's start less that of the reactants apart. It's negative where the gas binds, before it reacts. Only places near the reacting sites were searched.", "eV": {"r²SCAN+rVV10": -0.82, "rev-vdW-DF2": -0.71, "RPBE": -0.01}, "agreement": "The slab's 2 methods with dispersion agree on the sign, and span 0.11 eV, or 13% of r²SCAN+rVV10's value.", "zero_point_term_to_add_eV": {"r²SCAN+rVV10": 0.02}}, {"quantity": "reaction energy", "definition": "The energy of the path's end less that of the reactants apart. It's negative where the step releases energy. The product is the minimum in which this path ends, and may not be the lowest.", "eV": {"r²SCAN+rVV10": -3.6, "rev-vdW-DF2": -3.26, "RPBE": -2.28}, "agreement": "The slab's 2 methods with dispersion agree on the sign, and span 0.34 eV, or 9% of r²SCAN+rVV10's value. RPBE, without dispersion, has the same sign as r²SCAN+rVV10.", "zero_point_term_to_add_eV": {"r²SCAN+rVV10": -0.08}}], "rate_constants": {"about": "log₁₀ of rates in s⁻¹ over one saddle at one site, by harmonic transition-state theory. Each takes its method's energies, and r²SCAN+rVV10's quantum vibrations of the atoms that the zero-point terms cover, with those under 50 cm⁻¹ raised to that. The spread is that of the methods with dispersion. It isn't the whole error, since tunnelling, other paths, anharmonic motion and the other atoms' entropy are left out. None is given where a barrier is too low for the theory, or from a molecule that the method binds by under 3kT. They haven't been checked against measurements, and aren't rates of growth or etching.", "tables": [{"of": "From the path's start over the saddle. The molecule can desorb instead, so this doesn't rank gases by how readily they react.", "rates": [{"celsius": 25, "log10_per_second": {"r²SCAN+rVV10": 10.5, "rev-vdW-DF2": 11.3, "RPBE": null}, "spread_in_decades": 0.8}, {"celsius": 250, "log10_per_second": {"r²SCAN+rVV10": 11.8, "rev-vdW-DF2": null, "RPBE": null}}]}, {"of": "Backwards from the path's end over the saddle.", "rates": [{"celsius": 25, "log10_per_second": {"r²SCAN+rVV10": -37.3, "rev-vdW-DF2": -32.6, "RPBE": -27.3}, "spread_in_decades": 4.7}, {"celsius": 250, "log10_per_second": {"r²SCAN+rVV10": -14.9, "rev-vdW-DF2": -12.2, "RPBE": -9.2}, "spread_in_decades": 2.7}, {"celsius": 600, "log10_per_second": {"r²SCAN+rVV10": -3.0, "rev-vdW-DF2": -1.4, "RPBE": 0.4}, "spread_in_decades": 1.6}]}]}, "notes": ["A separate search over sites and conformers found no product of this equation alone that lies more than 0.05 eV below this path's.", "rev-vdW-DF2's values are less sure, since the program warned of the path's start and the saddle (density in vacuum).", "RPBE's values are less sure, since the program warned of the path's start and the saddle (density in vacuum)."], "states": {"about": "All of these are r²SCAN+rVV10's, unless a key names another method. An atom's number is its place in the cell, and a bonded neighbour is any atom within about 1.3 times the sum of the covalent radii, which at a saddle can be a mere contact. Energies count from the surface before the step, with any arriving gas far away. An imaginary wavenumber is from DFT's curvature along a direction that the optimiser's model gave, so its size is a lower limit. Stiff vibrations are the harmonic ones above 1300 cm⁻¹, of the atoms around the reacting bonds alone. Atoms' moments are Hirshfeld's. Where a molecule has no bound empty level, its LUMO is a state of its box. A d band's centre is taken from 10 eV below the Fermi level to 5 eV above. The dipole is the whole cell's, and is positive where its positive end is on top.", "in_order": [{"state": "the surface before the step", "is": "a minimum", "bonded_neighbours_Å": {"Mo49": "10 Mo at 2.65 to 3.14"}, "bader_charges_e": {"Mo49": -0.07}, "work_function_eV": 4.74, "d_band_centres_from_the_fermi_level_eV": {"Mo49": -0.34}, "dipole_e_Å": 0.08}, {"state": "the arriving gas", "is": "a molecule of CH₃Cl", "lengths_Å": {"Cl69–C65": 1.78}, "stiff_vibrations_per_cm": [1375, 1478, 1480, 3066, 3168, 3169], "bonded_neighbours_Å": {"C65": "H68 1.09, H67 1.09, H66 1.09, Cl69 1.78", "Cl69": "C65 1.78"}, "bader_charges_e": {"C65": 0.17, "Cl69": -0.3}, "homo_lumo_gap_eV": {"r²SCAN+rVV10": 7.02}}, {"state": "the path's start", "is": "a minimum", "energy_eV": -0.82, "lengths_Å": {"Cl69–C65": 1.85, "Mo49–Cl69": 2.63}, "stiff_vibrations_per_cm": [1303, 1433, 1444, 3028, 3150, 3194], "bonded_neighbours_Å": {"Mo49": "Cl69 2.63, 10 Mo at 2.67 to 3.17", "C65": "H68 1.09, H67 1.09, H66 1.09, Cl69 1.85", "Cl69": "C65 1.85, Mo61 2.58, Mo49 2.63"}, "bader_charges_e": {"Mo49": 0.07, "C65": 0.07, "Cl69": -0.39, "sum over the atoms from the gas": -0.12}, "work_function_eV": 3.93, "dipole_e_Å": 0.57, "other_bonds_since_the_reactants": "Mo61–Cl69 formed"}, {"state": "the saddle", "is": "a saddle", "energy_eV": -0.59, "lengths_Å": {"Cl69–C65": 2.22, "Mo49–Cl69": 2.51}, "imaginary_wavenumber_per_cm": 424, "stiff_vibrations_per_cm": [1411, 1415, 3085, 3243, 3259], "bonded_neighbours_Å": {"Mo49": "Cl69 2.51, 10 Mo at 2.66 to 3.16", "C65": "H67 1.08, H68 1.08, H66 1.08, Cl69 2.22", "Cl69": "C65 2.22, Mo49 2.51, Mo61 2.53, Mo50 2.89"}, "bader_charges_e": {"Mo49": 0.13, "C65": -0.03, "Cl69": -0.53, "sum over the atoms from the gas": -0.4}, "moments_muB": {"cell": 0.4, "Mo49": -0.01, "C65": 0.33, "Cl69": 0.03}, "work_function_eV": 4.2, "dipole_e_Å": 0.4, "other_bonds_since_the_reactants": "Mo50–Cl69 and Mo61–Cl69 formed"}, {"state": "the path's end", "is": "a minimum", "energy_eV": -3.6, "lengths_Å": {"Cl69–C65": 4.35, "Mo49–Cl69": 2.51}, "stiff_vibrations_per_cm": [1302, 1352, 2738, 2765, 2885], "bonded_neighbours_Å": {"Mo49": "Cl69 2.51, 10 Mo at 2.65 to 3.17", "C65": "H68 1.11, H66 1.12, H67 1.12, Mo64 2.29, Mo63 2.42, Mo52 2.42", "Cl69": "Mo49 2.51, Mo61 2.56, Mo50 2.56"}, "bader_charges_e": {"Mo49": 0.15, "C65": -0.57, "Cl69": -0.65, "sum over the atoms from the gas": -1.2}, "work_function_eV": 4.4, "dipole_e_Å": 0.28, "other_bonds_since_the_reactants": "Mo50–Cl69, Mo52–C65, Mo61–Cl69, Mo63–C65 and Mo64–C65 formed"}]}, "structures": {"about": "Positions in Å of the reacting groups and the atoms that hold them, with the vacuum along +z. The minima and saddles are r²SCAN+rVV10's. The slab is periodic in its plane, so two bonded atoms may be printed a cell apart.", "the path's start": "Mo49 3.66 5.09 12.64; Mo50 2.73 7.74 12.55; Mo52 4.54 2.55 12.58; Mo61 0.89 5.17 12.64; Mo63 -0.90 10.26 12.59; Mo64 1.81 2.53 12.54; C65 2.25 3.86 15.97; H66 2.56 3.02 15.35; H67 2.97 4.09 16.75; H68 1.23 3.76 16.33; Cl69 2.24 5.34 14.84", "the saddle": "Mo49 3.69 5.09 12.63; Mo50 2.72 7.73 12.58; Mo52 4.53 2.56 12.59; Mo61 0.89 5.16 12.62; Mo63 -0.90 10.27 12.59; Mo64 1.81 2.55 12.56; C65 2.48 4.33 16.33; H66 2.83 3.46 15.80; H67 3.20 4.85 16.95; H68 1.45 4.33 16.67; Cl69 2.31 5.74 14.63", "the path's end": "Mo49 3.70 5.09 12.61; Mo50 2.70 7.72 12.63; Mo52 4.52 2.54 12.63; Mo61 0.89 5.14 12.62; Mo63 -0.88 10.29 12.63; Mo64 1.78 2.58 12.60; C65 3.00 1.72 14.33; H66 2.95 0.68 14.74; H67 3.97 2.12 14.73; H68 2.22 2.28 14.89; Cl69 2.37 6.02 14.52"}, "notes_on_the_results": {"doubts": ["The program warned of the electronic state or energy of the saddle (density in vacuum)."]}, "run_times": ["search for the step's paths with the learned potential PET-MAD and D3(BJ) (69 atoms): 1,001 s on 16 vCPUs (AMD EPYC).", "starts for a second search with the learned potential PET-MAD and D3(BJ) (69 atoms): 205 s on 8 vCPUs (AMD EPYC).", "searches for saddles and their ends with a learned potential, and not DFT (69 atoms): 28 s on one shared H100.", "r²SCAN+rVV10 relaxation, with the learned potential PET-MAD choosing the steps, 7 runs (64 to 69 atoms): 82 to 292 s each on 16 vCPUs (AMD EPYC, AMD EPYC 9755, Intel Xeon 6975P-C).", "r²SCAN+rVV10 single point, with a search for lower electronic states, 13 runs (64 to 69 atoms): 388 to 1,002 s each on 16 vCPUs (AMD EPYC, AMD EPYC 9755).", "r²SCAN+rVV10 relaxation of a molecule in the DFT code, with the learned potential PET-MAD choosing the steps (5 atoms): 14 s on 8 vCPUs (AMD EPYC).", "r²SCAN+rVV10 single point of a molecule in the DFT code, with a search for lower electronic states (5 atoms): 18 s on 8 vCPUs (AMD EPYC).", "r²SCAN+rVV10 search for saddles and their ends in the DFT code, with the learned potential PET-MAD choosing the steps (69 atoms): 2,776 s on 16 vCPUs (AMD EPYC).", "a run of the DFT code that needed more memory (69 atoms): 9,732 s on 16 vCPUs (AMD EPYC).", "r²SCAN+rVV10 search for saddles and their ends in the DFT code, with the learned potential PET-MAD choosing the steps (69 atoms): 17,670 s on 32 vCPUs (AMD EPYC).", "rev-vdW-DF2 single point of a molecule in the DFT code, with a search for lower electronic states (5 atoms): 15 s on 8 vCPUs (AMD EPYC).", "RPBE single point of a molecule in the DFT code, with a search for lower electronic states (5 atoms): 9 s on 8 vCPUs (AMD EPYC).", "rev-vdW-DF2 single point, with a search for lower electronic states (64 atoms): 214 s on 16 vCPUs (AMD EPYC).", "RPBE single point, with a search for lower electronic states (64 atoms): 204 s on 16 vCPUs (AMD EPYC).", "rev-vdW-DF2 single points on 3 structures in the DFT code, with a search for lower electronic states (69 atoms): 1,186 s on 16 vCPUs (AMD EPYC).", "RPBE single points on 3 structures in the DFT code, with a search for lower electronic states (69 atoms): 1,376 s on 16 vCPUs (AMD EPYC).", "r²SCAN+rVV10 force constants by finite differences in the DFT code, 4 runs (64 to 69 atoms): 248 to 3,031 s each on 16 vCPUs (AMD EPYC).", "r²SCAN+rVV10 force constants by finite differences in the DFT code (5 atoms): 63 s on 8 vCPUs (AMD EPYC)."]}